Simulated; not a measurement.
{"formula": "CrTe2", "space_group": "C2/m", "property": "band gap", "method": {"name": "HSE06, without phonons or spin–orbit coupling", "program": "dft", "known_error": "In our tests HSE06 left no gap in two magnets that are measured to have one of about 1 eV or more."}, "notes": ["The calculation keeps the crystal's symmetry, so it could miss a gap that needs orbitals or charges to order, or atoms to pair.", "The remaining notes are on the crystal's structure and ground state.", "r²SCAN+rVV10 can give a metal moments that are too large, or that the real one lacks, and can choose the wrong order.", "r²SCAN's large moments on Cr made several metals' volumes over 5% too large in our tests."], "caution": "The crystal's structure or ground state is in some doubt; see the notes after the results.", "structure": {"cell": {"a": 20.589, "b": 4.006, "c": 5.641, "beta": 89.28}, "sites": [["Cr", "2a", 0, 0, 0], ["Cr", "4i", 0.3377, 0, 0.4752], ["Te", "4i", 0.1203, 0, 0.8118], ["Te", "4i", 0.217, 0, 0.2646], ["Te", "4i", 0.4572, 0, 0.7029]], "relaxed_in": "r²SCAN+rVV10", "starting_structure": "a calculated one from the Alexandria database"}, "values": {"band_gap_eV": 0.0}, "ground_state": {"method": "r²SCAN+rVV10", "program": "dft", "energy_above_hull_meV_per_atom": 21, "band_gap_eV": 0.0, "band_gap_with_spin_orbit_eV": 0.0, "magnetic_order": "antiferromagnetic"}, "notes_on_the_results": {"notes": ["The remaining notes are on the crystal's structure and ground state.", "Against the structure on which the magnetic orders were first compared, the lowest one's relaxation strains the crystal by up to 2.6% and shifts atoms by up to 0.06 Å."]}, "run_times": {"this_property": ["HSE06 single point with band energies, 2 runs (18 atoms, 48 k-points, bands at 7 k-points, spin-polarised): 2.2 to 2.3 min each on 32 vCPUs (Intel Xeon).", "PBEsol+U single point, 6 runs (18 atoms, 10 k-points, spin-polarised): 14 to 23 s each on 4 vCPUs (Intel Xeon), summing to 2.0 min.", "PBEsol+U search for the lowest filling of the orbitals (18 atoms, 10 k-points, spin-polarised, light settings): 2.5 min on 4 vCPUs (Intel Xeon).", "Together these used 2.7 vCPU-hours."]}}